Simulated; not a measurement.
{"what": "the Si 2p and O 1s XPS lines at a defect", "defect": "a dangling bond on Si, backed by three Si", "place": "0.5 Å into the Si from interface 1, the upper (001) face of Si under SiO₂", "stack": "Al₂O₃/SiO₂ on Si(001)", "series": ["XPS lines: the dangling bonds of one stack, in a stack of Al₂O₃/SiO₂ on Si(001)"], "model": "The clean cell has 283 atoms and is 10.9 × 10.9 Å in the plane. It repeats 16 Å of Si, 5 Å of amorphous SiO₂, 10 Å of amorphous Al₂O₃ and 5 Å of amorphous SiO₂, with no vacuum. The cell is a periodic stack of 16 Å of Si(001), at its own r²SCAN lattice in the plane, and 10 Å of amorphous Al₂O₃, of about 3.2 g/cm³, with 5 Å of amorphous SiO₂ between them on each side. The channel's two faces have 24 Si–O and 4 Si–H bonds, and 2 Si–Si between their own atoms. The film has just enough oxygen to close every shell. The learned potentials NEP89 and PET-MAD melted the film and cooled it over about 160 ps, with restraints that kept the faces' chosen bonds, the layers and a small dipole, and kept it from crystallising. It was chosen from several such quenches for a clean gap and a weak field in the channel, in r²SCAN. r²SCAN made and undid 12 defects in it, to let it settle, and relaxed its atoms and its period. A real interface has many local structures, and this is only one model.", "method": "XPS binding energies by ΔSCF in VASP 6.6.1, with plane waves to 420 eV and PAW potentials, in the screened hybrid HSE06, the meta-GGA r²SCAN and the GGA PBEsol, each self-consistent. A binding energy is the total energy with one core electron taken from one atom, less the ground state's, with the atoms held. The valence electrons relax about the hole. The hole is spherical and has no spin, and the other core electrons are frozen, so there are no multiplets, spin–orbit splittings, satellites or widths. The structures were relaxed beforehand in our DFT code's HSE06. The runs have the one k-point (¼, ¼, ¼). The electron leaves the cell, and the hole's periodic images are removed by this study's own solution of Komsa and Pasquarello's model, with the layers' calculated optical permittivities. That leaves a lone hole at its nearest interface, with the thick layer on each side going on for ever, and with any layer of under 8.5 Å between them as it is. No layer has free carriers. The defect has the lowest form that a search found near its site, from starts that were built by rule or proposed by learned potentials. It's named as it was built, and its bonds show what it became. Only a few of the added and near atoms have a hole. Most near ones were picked for a bond to an added atom or for the largest change of their potential in our DFT code, so they aren't typical. Each charge has the spin that a search for lower electronic states found in our DFT code, and keeps it with the hole. Of the charges that stayed at the defect, those given are up to three that HSE06 has lowest as the Fermi level crosses the gap of Si, with the one at its top, and the neutral one of a bare O vacancy. None under −4 was tried, and those over +4 only for some impurities and added protons. The defect's own images are removed by that model too, with static permittivities, and its cell is lined up with the clean stack at the far atoms. The PAW files are Al_GW, H, O and Si_GW. VASP's warning from BRMIX comes once, as a charged cell's run starts from neutral atoms' densities, and is harmless there. Where mixing didn't settle, a run went on by direct minimisation, and any error from FEXCP is that first try's.", "known_errors": "Against measurements, this study's HSE06 values (r²SCAN's at metals) were off on average by 0.32 eV (28.4%) in 55 shifts of atoms at interfaces or defects (with the right sign in 50 of the 51 of 0.3 eV or more), 0.33 eV (12.1%) in 16 shifts between layers (with the right sign in 16 of the 16 of 0.3 eV or more) and 0.42 eV (42% of a typical shift of 1 eV) in 38 lines counted from another element's or from a metal's Fermi level. Our marks are 25% with nine right signs in ten for each of the first two groups, and 0.5 eV for the third. By those, the first misses. Without GeO₂'s values, whose miss led us to change Ge's PAW file, the first group was 0.29 eV (26.6%) off, and the first misses. 49 more measured values have no calculated one. A measured peak's assignment to a bonding is itself often inferred, and some were measured on another shell, as Ga's and Ge's 3d. Of the shifts in the first two groups, Si's 36 were 0.20 eV (10.8%) off; O's 12 were 0.50 eV (32.1%) off. As a test of the frozen core, HSE06's shifts between gas molecules were set against all-electron ΔSCF in PySCF: Si 2p was, on average over 5 shifts, 0.26 eV (12%) too large; O 1s was, on average over 15 shifts, 0.02 eV (1%) off. In r²SCAN, a cell of twice the area moved six shifts in three clean stacks by up to 0.04 eV (4% of a shift of 1 eV), and a 4 × 4 mesh of k-points by up to 0.01. A shift between two layers includes this model's interface dipole. Its error can only be judged from the band offsets, which have the functional's own error too. In our DFT code's HSE06 its barrier for holes from Si into amorphous SiO₂, as a mean over its interfaces, is 0.74 eV (17%) under the median of 4 laboratories' measurements. Over this study's defects the size checks average 0.02, 0.03 and 0.07 eV at charges 0, ±1 and ±2 (about 9, 3 and 6% of the initial-state changes), though far-reaching forms have none. At ±3 and ±4, where few have one, the correction for the defect's images averages 0.4 eV (25%). No higher charge has one, so those are the least sure. ", "notes": ["An unpaired electron splits the lines of the atoms that it lies on, and the values are of the mean.", "A hole and its periodic images can pull an empty level under the filled ones, and the lowest state then has electrons in that level, which sudden photoemission need not put there. Where that happened or was likely, or the run didn't settle, the value is instead that of the state which direct minimisation reaches from the ground state's orbitals, with no empty bands, of which VASP warns. That is so in r²SCAN and PBEsol for O211 in the clean stack, and in PBEsol for O226 in the clean stack.", "No value is given where it wasn't run, as r²SCAN's hole had drawn electrons into an empty level. That is so in HSE06 for Si91 in charge 0.", "No value is given where the hole pulls an empty level under the filled ones, and draws electrons into it, which sudden photoemission need not do. That is so in r²SCAN and PBEsol for Si91 in charge 0, and in PBEsol for O105 in charge 0."], "conventions": "A shift is positive where the binding energy is higher, and counts from a layer's mean line in the clean stack: Si 2p from that of the Si and O 1s from that of the amorphous SiO₂ between interfaces 1 and 2. A mean line is that of the layer's regular inner atoms, with their mean initial state and the mean screening of up to three of them. A shift's initial-state part is that of the core's Kohn–Sham level in the ground state, and its final-state part is the rest, which comes from how the hole is screened. Each binding energy is calculated as a difference from the same line in a gas, and put on an absolute scale by the measured Si 2p at 107.3 eV in SiH₄ (as given in Ozaki, arXiv:1607.05544, 2016) and O 1s at 539.9 eV in H₂O (as given in Huang, J. Chem. Theory Comput., 20, 7990, 2024). A shift uses no measured value. The valence edge of Si is its bulk's, at the layer's middle in the clean stack, in each functional's own bands, and a crystal's includes spin–orbit coupling. Its distance from this cell's last filled level is our DFT code's, with r²SCAN's for PBEsol. A measurement from the Fermi level is higher by that level's height over the edge. An IAO charge is an atom's charge in our DFT code's intrinsic atomic orbitals, in HSE06, without the hole. Atoms keep their numbers in the clean stack. A depth counts from the plane that divides two layers, which an interface's own atoms can lie on either side of. Interface 1 is the upper (001) face of Si under SiO₂. Interface 2 is the first interface of SiO₂ with Al₂O₃. Interface 3 is the second interface of SiO₂ with Al₂O₃. Interface 4 is the lower (001) face of Si under SiO₂. Added atoms follow the last. A change is an atom's binding energy with the defect, less its own in the clean stack. Places in Å count from the defect's centre, with z across the layers. A size check is what a cell of twice the area, relaxed again, would add to a line's initial-state part, going by the potential at that atom in our DFT code's HSE06. The values don't include it.", "mean_lines_of_the_clean_stack": [{"line": "Si 2p", "layer": "Si", "inner_atoms": 61, "of_which_a_hole_counts_in_the_mean": 1, "shift_eV": "the zero", "Si 2p binding energy from the valence edge of Si, eV": {"HSE06": 99.16, "r²SCAN": 99.29, "PBEsol": 99.6}, "standard_deviation_of_their_initial_state_shifts_in_PBEsol_eV": 0.08, "slope_of_the_layer's_initial_state_shifts_along_z_in_PBEsol_eV_per_nm": 0.04, "part of the line that is screening by the other layers, in the continuum model, eV": 0.03}, {"line": "Si 2p", "layer": "amorphous SiO₂ between interfaces 1 and 2", "inner_atoms": 7, "of_which_a_hole_counts_in_the_mean": 3, "shift_eV": {"HSE06": 3.85, "r²SCAN": 3.94, "PBEsol": 3.55}, "Si 2p binding energy from the valence edge of Si, eV": {"HSE06": 103.02, "r²SCAN": 103.23, "PBEsol": 103.15}, "standard_deviation_of_their_initial_state_shifts_in_PBEsol_eV": 0.32, "slope_of_the_layer's_initial_state_shifts_along_z_in_PBEsol_eV_per_nm": 0.21, "part of the line that is screening by the other layers, in the continuum model, eV": -0.53}, {"line": "O 1s", "layer": "amorphous SiO₂ between interfaces 1 and 2", "inner_atoms": 14, "of_which_a_hole_counts_in_the_mean": 3, "shift_eV": "the zero", "O 1s binding energy from the valence edge of Si, eV": {"HSE06": 532.27, "r²SCAN": 532.56, "PBEsol": 532.7}, "standard_deviation_of_their_initial_state_shifts_in_PBEsol_eV": 0.19, "slope_of_the_layer's_initial_state_shifts_along_z_in_PBEsol_eV_per_nm": 0.21, "part of the line that is screening by the other layers, in the continuum model, eV": -0.49}, {"line": "O 1s", "layer": "amorphous Al₂O₃", "inner_atoms": 27, "of_which_a_hole_counts_in_the_mean": 3, "shift_eV": {"HSE06": -0.63, "r²SCAN": -0.63, "PBEsol": -0.6}, "O 1s binding energy from the valence edge of Si, eV": {"HSE06": 531.64, "r²SCAN": 531.94, "PBEsol": 532.1}, "standard_deviation_of_their_initial_state_shifts_in_PBEsol_eV": 0.4, "slope_of_the_layer's_initial_state_shifts_along_z_in_PBEsol_eV_per_nm": -0.15, "part of the line that is screening by the other layers, in the continuum model, eV": -0.06}, {"line": "Si 2p", "layer": "amorphous SiO₂ between interfaces 3 and 4", "inner_atoms": 6, "of_which_a_hole_counts_in_the_mean": 3, "shift_eV": {"HSE06": 3.67, "r²SCAN": 3.76, "PBEsol": 3.39}, "Si 2p binding energy from the valence edge of Si, eV": {"HSE06": 102.83, "r²SCAN": 103.06, "PBEsol": 102.99}, "standard_deviation_of_their_initial_state_shifts_in_PBEsol_eV": 0.39, "slope_of_the_layer's_initial_state_shifts_along_z_in_PBEsol_eV_per_nm": -0.55, "part of the line that is screening by the other layers, in the continuum model, eV": -0.54}, {"line": "O 1s", "layer": "amorphous SiO₂ between interfaces 3 and 4", "inner_atoms": 13, "of_which_a_hole_counts_in_the_mean": 3, "shift_eV": {"HSE06": -0.24, "r²SCAN": -0.24, "PBEsol": -0.21}, "O 1s binding energy from the valence edge of Si, eV": {"HSE06": 532.03, "r²SCAN": 532.32, "PBEsol": 532.48}, "standard_deviation_of_their_initial_state_shifts_in_PBEsol_eV": 0.26, "slope_of_the_layer's_initial_state_shifts_along_z_in_PBEsol_eV_per_nm": -0.55, "part of the line that is screening by the other layers, in the continuum model, eV": -0.61}], "the_same_atoms_in_the_clean_stack": [{"atom": "Si91", "place": "0.5 Å into the Si from interface 1", "bonds_angstrom": {"H102": 1.489, "Si81": 2.371, "Si88": 2.373, "Si94": 2.454}, "iao_charge": 0.06, "Si 2p shift, eV": {"HSE06": 0.3, "r²SCAN": 0.31, "PBEsol": 0.23}, "parts_of_PBEsol's_shift_eV": {"initial_state": 0.05, "final_state": 0.18}}, {"atom": "O105", "place": "0.8 Å into the amorphous SiO₂ from interface 1", "bonds_angstrom": {"Si243": 1.63, "Si94": 1.658}, "bond_angles_degrees": [133], "iao_charge": -0.9, "O 1s shift, eV": {"HSE06": -1.06, "r²SCAN": -1.08, "PBEsol": -1.03}, "parts_of_PBEsol's_shift_eV": {"initial_state": -0.16, "final_state": -0.87}}], "with_the_defect": [{"charge": "0", "net_spin_moment_mu_B": 1, "hirshfeld_spins_in_dft's_HSE06": {"Si91": 0.6}, "Fermi levels at which our DFT code's HSE06 has it lowest of the charges that stayed at the defect, in eV over the valence edge of Si where that layer comes nearest, in a gap of 1.13 eV": [0.0, 0.79], "place": "0.5 Å into the Si from interface 1", "atoms_with_a_hole": [{"atom": "Si91", "which": "0.0 Å from the defect's centre", "place": "0.5 Å into the Si from interface 1", "bonds_angstrom": {"Si81": 2.354, "Si88": 2.357, "Si94": 2.44}, "bond_angles_degrees": [106, 107, 110], "iao_charge": -0.04, "size_check_eV": -0.01}, {"atom": "O105", "which": "3.6 Å from the defect's centre", "place": "0.8 Å into the amorphous SiO₂ from interface 1", "bonds_angstrom": {"Si243": 1.631, "Si94": 1.656}, "bond_angles_degrees": [133], "iao_charge": -0.9, "O 1s shift, eV": {"HSE06": -1.07, "r²SCAN": -1.09}, "change_eV": {"HSE06": -0.01, "r²SCAN": -0.01}, "size_check_eV": 0.0}], "near_atoms_angstrom": {"Si91": [0.0, 0.0, 0.0], "Si81": [1.88, -0.75, -1.21], "Si88": [-0.81, 1.9, -1.13], "Si94": [-1.66, -1.79, -0.07], "Si80": [-2.16, 0.64, -2.57], "Si73": [0.71, -2.1, -2.72], "O105": [-2.01, -2.61, 1.33], "Si85": [-3.45, -0.75, -1.17], "Si86": [-0.7, -3.41, -1.44], "Si90": [3.5, -1.88, 0.04], "O229": [-2.42, 1.41, 2.92], "Si70": [-0.75, -0.7, -3.93], "O101": [2.91, -2.47, 1.44], "Si96": [-1.92, 3.68, -0.05], "Si75": [0.67, 3.35, -2.38], "O215": [-0.49, -2.4, 3.37], "Si76": [3.31, 0.69, -2.46]}, "PBEsol's initial-state changes of the near atoms' lines, with no hole, eV": {"Si91 2p": 0.18, "Si81 2p": 0.04, "Si88 2p": 0.04, "Si94 2p": 0.01, "Si80 2p": 0.04, "Si73 2p": 0.03, "O105 1s": 0.0, "Si85 2p": 0.01, "Si86 2p": 0.0, "Si90 2p": 0.0, "O229 1s": -0.02, "Si70 2p": 0.0, "O101 1s": 0.0, "Si96 2p": -0.01, "Si75 2p": 0.0, "O215 1s": -0.01, "Si76 2p": 0.0}}, {"charge": "−1", "net_spin_moment_mu_B": 0, "Fermi levels at which our DFT code's HSE06 has it lowest of the charges that stayed at the defect, in eV over the valence edge of Si where that layer comes nearest, in a gap of 1.13 eV": [0.79, 1.13], "place": "0.2 Å into the Si from interface 1", "atoms_with_a_hole": [{"atom": "Si91", "which": "0.0 Å from the defect's centre", "place": "0.2 Å into the Si from interface 1", "bonds_angstrom": {"Si81": 2.396, "Si88": 2.401, "Si94": 2.459}, "bond_angles_degrees": [97, 97, 100], "iao_charge": -0.32, "Si 2p shift, eV": {"HSE06": -1.24, "r²SCAN": -1.22, "PBEsol": -1.05}, "parts_of_PBEsol's_shift_eV": {"initial_state": -1.01, "final_state": -0.04}, "change_eV": {"HSE06": -1.55, "r²SCAN": -1.52, "PBEsol": -1.28}, "parts_of_PBEsol's_change_eV": {"initial_state": -1.06, "final_state": -0.22}, "size_check_eV": 0.02}, {"atom": "O105", "which": "3.5 Å from the defect's centre", "place": "0.8 Å into the amorphous SiO₂ from interface 1", "bonds_angstrom": {"Si243": 1.619, "Si94": 1.683}, "bond_angles_degrees": [132], "iao_charge": -0.91, "O 1s shift, eV": {"HSE06": -1.67, "r²SCAN": -1.66, "PBEsol": -1.53}, "parts_of_PBEsol's_shift_eV": {"initial_state": -0.66, "final_state": -0.87}, "change_eV": {"HSE06": -0.61, "r²SCAN": -0.58, "PBEsol": -0.5}, "parts_of_PBEsol's_change_eV": {"initial_state": -0.49, "final_state": -0.01}, "size_check_eV": 0.0}], "near_atoms_angstrom": {"Si91": [0.0, 0.0, 0.0], "Si81": [1.69, -0.79, -1.5], "Si88": [-0.87, 1.72, -1.43], "Si94": [-1.65, -1.78, -0.41], "O105": [-2.09, -2.68, 0.94], "Si80": [-2.25, 0.57, -2.92], "Si73": [0.63, -2.17, -3.06], "O229": [-2.55, 1.33, 2.59], "Si90": [3.38, -1.95, -0.36], "Si85": [-3.51, -0.86, -1.53], "O215": [-0.58, -2.51, 3.01], "O101": [2.83, -2.56, 1.07], "Si86": [-0.8, -3.47, -1.79], "Si96": [-2.0, 3.54, -0.44], "Si75": [0.54, 3.22, -2.72], "Si243": [-1.22, -3.58, 1.97], "Si76": [3.18, 0.57, -2.79]}, "PBEsol's initial-state changes of the near atoms' lines, with no hole, eV": {"Si91 2p": -1.06, "Si81 2p": -0.46, "Si88 2p": -0.47, "Si94 2p": -0.58, "O105 1s": -0.49, "Si80 2p": -0.42, "Si73 2p": -0.4, "O229 1s": -0.25, "Si90 2p": -0.36, "Si85 2p": -0.38, "O215 1s": -0.29, "O101 1s": -0.3, "Si86 2p": -0.37, "Si96 2p": -0.35, "Si75 2p": -0.3, "Si243 2p": -0.33, "Si76 2p": -0.3}}], "agreement_of_the_functionals_on_the_changes": {"margin": 0.1, "all methods": {"on_each_atom's_sign": {"agree": 2, "disagree": 0, "too_close_to_tell": 1}, "on_each_pair's_order": {"agree": 3, "disagree": 0}}, "r²SCAN against HSE06": {"on_each_atom's_sign": {"agree": 2, "disagree": 0, "too_close_to_tell": 1}, "on_each_pair's_order": {"agree": 3, "disagree": 0}, "mean_difference": 0.02, "mean_absolute_difference_as_percent_of_the_mean_size": 2.8, "mean_absolute_difference_in_changes_between_atoms_as_percent_of_their_mean_size": 1.9}, "PBEsol against HSE06": {"on_each_atom's_sign": {"agree": 2, "disagree": 0}, "on_each_pair's_order": {"agree": 1, "disagree": 0}, "mean_difference": 0.19, "mean_absolute_difference_as_percent_of_the_mean_size": 17.6, "mean_absolute_difference_in_changes_between_atoms_as_percent_of_their_mean_size": 17.0}}, "median minutes for one hole on 32 CPUs, with each functional starting from the last one's orbitals": {"PBEsol": 4.6, "r²SCAN": 5.7, "HSE06": 28.6}, "run_times": ["single points of the ground state in VASP, in PBEsol, then r²SCAN, then HSE06, 3 runs (282 to 283 atoms): 3,126 to 3,857 s each on 32 vCPUs (AMD EPYC, Intel Xeon).", "single points with a core hole in VASP, in PBEsol, then r²SCAN, then HSE06, 21 runs (282 to 283 atoms): 1,588 to 4,618 s each on 32 vCPUs (AMD EPYC, Intel Xeon).", "single points with a core hole and no empty bands in VASP, from PBEsol's ground state, in PBEsol, then r²SCAN (283 atoms): 985 s on 32 vCPUs (AMD EPYC).", "single points with a core hole and no empty bands in VASP, from PBEsol's ground state, in PBEsol (283 atoms): 296 s on 32 vCPUs (AMD EPYC).", "single points with a core hole in VASP, in PBEsol, then r²SCAN (282 atoms): 822 s on 32 vCPUs (AMD EPYC)."]}